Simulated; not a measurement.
{"formula": "La5Ga4Al", "space_group": "P4/mmm", "property": "optical response and colour of a metal", "method": {"name": "r²SCAN", "program": "dft", "known_error": "In our tests on 21 metals, its reflectance near 633 nm missed the measured one by 4 percentage points in the median, but by 19 to 28 in copper, TiN and AuAl₂, and in an earlier test by 38 in VN."}, "notes": ["The spectrum is that of independent particles, without local fields or spin–orbit coupling. The free electrons' damping isn't calculated, but taken as 0.1 eV. The transitions between bands are smeared by 0.1 eV, and their lifetimes, which would smooth peaks and dips, are left out.", "A reflectance is a flat surface's at normal incidence, and the colour is that of its mirror reflection in daylight. They and ε are means over polarisations. The film is free-standing and has that mean ε, and the sunlight is AM1.5G. The sphere is far smaller than the wavelength, and a value for a range is a mean over photon energy. The dip is the lowest clear local minimum from 390 to 750 nm, and its place is only rough.", "r²SCAN misplaces the f levels of La, so the transitions from or to them are unreliable.", "The lowest plasmon is taken as the first energy at which ε₁ rises through zero with an ε₂ under 2, or under 5 if that zero is sharp. The strongest peak of energy loss can lie far higher. Over 8 eV ε₁ often grazes zero, so the plasmon can be many eV wide, and another zero could have counted. Its energy hasn't been tested against measurement."], "structure": {"cell": {"a": 3.776, "c": 18.931}, "sites": [["La", "1a", 0, 0, 0], ["La", "2g", 0, 0, 0.1989], ["La", "2g", 0, 0, 0.3976], ["Ga", "2h", 0.5, 0.5, 0.0994], ["Ga", "2h", 0.5, 0.5, 0.2985], ["Al", "1d", 0.5, 0.5, 0.5]], "relaxed_in": "r²SCAN", "starting_structure": "a calculated one from the Alexandria database"}, "values": {"unscreened_plasma_energy_of_free_electrons_eV": 3.48, "least_unscreened_plasma_energy_over_polarisations_eV": 3.23, "polarisation_of_plasmon_and_onset": "across c", "lowest_plasmon_eV": 12.45, "interband_onset_eV": 0.4, "reflectance_percent": {"450 nm": 63, "550 nm": 63, "633 nm": 58, "650 nm": 59}, "permittivity_at_633_nm": {"ε1": -2.9, "ε2": 22}, "dip_in_reflectance": {"wavelength_nm": 620, "reflectance_percent": 57}, "interband_ε2": {"0.5 eV": 4.8, "0.75 eV": 25, "1 eV": 46, "1.25 eV": 54, "1.5 eV": 44, "2 eV": 23, "3 eV": 11, "5 eV": 6.4}, "plasmonic_quality_−ε1/ε2_at_633_nm": 0.13, "colour_CIELAB": {"L*": 83, "a*": -4, "b*": -1, "C*": 4}, "sunlight_absorbed_by_an_opaque_piece_percent": 37, "daylight_through_a_10_nm_film_percent": 17, "width_of_hyperbolic_range_eV": 0.0, "absorption_of_a_small_sphere_in_water_um2_per_um3": {"400 to 700 nm": 15, "700 to 1350 nm": 3.2}, "mean_interband_ε2_from_800_to_2500_nm": 38}, "ground_state": {"method": "r²SCAN", "program": "dft", "energy_above_hull_meV_per_atom": 72, "magnetic_order": "none"}, "notes_on_the_results": {"notes": ["The free electrons' plasma energy is 3.48 eV (3.6 across c and 3.2 along c). The plasmon is given for light polarised across c, where the crystal conducts best. That polarisation's ε₁ first rises through zero at 0.50 eV, but with an ε₂ of 14 that is too damped to count as a plasmon. The lowest zero that is sharp, or has little loss, is the plasmon at 12.45 eV.", "Up to 8 eV, the mean ε₂ of the transitions between bands has local peaks of 55 at 1.2 eV and 6.8 at 5.1 eV. For light polarised across c, the ε₂ of the transitions between bands first reaches 1 at 0.40 eV. A clear window, in which it stays under 1 just above the plasmon, is looked for only where the plasmon lies under 5 eV.", "Between 0.5 and 5 eV, a small sphere of it in water absorbs with its most prominent peak at 4.40 eV, where its cross-section for each volume is 107 μm² per μm³ and ε is −2.9 + 4.3i. The sphere's plasmon needs ε₁ near −3.5 and a small ε₂."]}, "run_times": {"this_property": ["r²SCAN single point with independent-particle optics (10 atoms, 256 k-points, 128-point k-mesh for the optics, 192 bands, k·p interpolation between the k-points): 2.5 min on 4 vCPUs (AMD EPYC)."]}}